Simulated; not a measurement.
{"fragment": "MoH2(EtCp)2", "formula": "MoC14H20", "covered_by": "H*, 16 in the cell, or 9.1 a nm²", "abbreviations": {"EtCp": "ethylcyclopentadienyl, C7H9"}, "face": "Mo(110)", "about": "Part of a network of reactions for the thermal atomic layer deposition of Mo on itself. The slab was cut from the crystal at rev-vdW-DF2's lattice (a = 3.149 Å), and is 6.7 Å thick, with its lowest 50% of atoms held. In rev-vdW-DF2's tests of this slab with Cl, CO and an adatom, a finer k-mesh than the energies' moved an energy of adsorption by up to 0.03 eV (1.5%), a wider cell (where the site was the same) by 0.02 eV (0.8%), and more held layers by 0.02 eV (0.9%), where the percentages are of those energies' mean size. ", "method": "Plane-wave PAW DFT in our DFT code. rev-vdW-DF2 made the structures and vibrations, from starts that learned potentials proposed, and r²SCAN+rVV10, optB88-vdW and RPBE are single points on those structures. optB88-vdW is close kin to rev-vdW-DF2, so their agreement shows little. RPBE has no dispersion, so it binds large fragments too weakly, to the slab and to each other. A star marks what is adsorbed. Energies are electronic, with no zero-point energy unless they say so. PET-MAD ran with D3 dispersion. The slab is Mo100, with its lowest 50 atoms held, in a cell of 1.75 nm² by 27.5 Å, with a dipole correction. Its k-mesh is 2×2 shifted for structures and 3×3 for energies, which are extrapolated from a Gaussian smearing of 0.2 eV. Each energy had a search for lower electronic states. rev-vdW-DF2's also tested for a magnet, and the other methods have spin only where it found one. In a bond or a structure the slab's atoms are marked (s) and the layer's (l), and z is from the slab's highest atom under the layer alone. Atoms count as bonded within 1.22 times the sum of their covalent radii plus 0.1 Å, and hollows of different stacking aren't told apart. Wavenumbers are with the slab held still, so by the reduced mass the stretch of a bond to one of its atoms is too low, by up to about half where that atom is much the lighter. The layer is held still too, so the stretch of a heavy atom's bond to one of its light atoms can be several times too low. The layer's copies are spectators, and whatever the equation names is added to them. Every structure has that same count, which stay whole on the slab but are arranged anew, and its energy is taken against the layer alone, as its own search arranged it, which needn't be the lowest way. What is added can squeeze the spectators into the rest of a small cell, which can cost more than on a wide face at this coverage. Only a metal atom that is added, bare or in a complex, may bond to spectators, and not if one of its ligands is their like. Any other bond to one counts as another species, and so as another step. Whether such a layer would form, or last at a process's temperature, isn't tested here.", "the_layer_alone_in_rev-vdW-DF2": {"copies_by_their_bonds": {"H to 3 Mo": 16}}, "known_errors": ["Against 9 binding energies of H, O and small molecules on Ru, Rh and Ir, derived from measurements, the mean absolute error was 0.33 eV (29% of the mean size) in rev-vdW-DF2, 0.49 (43%) in r²SCAN+rVV10, 0.33 (29%) in optB88-vdW and 0.29 (25%) in RPBE. In rev-vdW-DF2, all of them were too strong. RPBE's error is mostly that of NH₃ and two alkanes, which it binds too weakly or not at all. In rev-vdW-DF2, 7 differences between them of over 0.2 eV (0.61 on average) were 25% off, and 100% had the right sign. So rev-vdW-DF2 missed our pass mark (0.2 eV and 25%, with differences under 50% off and 85% right in sign). Trends between faces are barely tested. No measured case had a halogen, a precursor or a large ligand, or was on Mo or a compound.", "In all 26 whole reactions that were checked against tabulated enthalpies (of metal halides, carbonyls and RuO₄), all four methods put the way from the gaseous precursor to the film too far uphill, by a mean 1.6 to 1.9 eV a molecule (47% to 57% of the mean size). Their spread doesn't show this error, and how it's shared among the steps is unknown.", "That check is of clean faces. Among spectators only two values were checked, water's binding among O on Ru and CO's barrier to burning among O on Rh (with 0.44 of a layer, against the measured 0.5), and the mean absolute error was 0.18 eV (20% of the mean size) in rev-vdW-DF2, 0.33 (37%) in r²SCAN+rVV10, 0.18 (21%) in optB88-vdW and 0.27 (30%) in RPBE. These are too few for a pass.", "A lower arrangement may exist. A fragment that is no step's reactant has seldom had such a start.", "Of 161 random states and tops on covered faces, a search twice as long from another seed found one lower by over 0.1 eV for 29 (18%), by 1.12 eV at most, and only a higher one for 25. It found one for 1 of the 2 that had none.", "In 14 random cases with no spin in the narrower cells, VASP's r²SCAN+rVV10 gave the saddles' heights over their two ends within 0.008 eV of this program's on average (1.0% of their mean size), and 0.04 eV at worst."], "search": "The learned potential PET-MAD relaxed 56 starts, and then 32 changes to the lowest. The starts brought the free molecule down onto the layer or into a hole in it, or took its poses from the clean face, so a lower form may lie behind a barrier. Some were set aside, as it broke up (1 start); it bonded to a spectator (1 start). Another learned potential relaxed the lowest again. DFT relaxed 4 of the proposed structures.", "reaction": "MoH2(EtCp)2(g) → MoH2(EtCp)2*", "its_energy_eV": {"covered": {"rev-vdW-DF2": -4.39, "r²SCAN+rVV10": -4.86, "optB88-vdW": -4.23, "RPBE": -1.7, "range": "3.16 eV, 83% of their mean size (0.63 eV without RPBE)", "signs": "agree"}, "clean": {"rev-vdW-DF2": -4.77, "r²SCAN+rVV10": -5.22, "optB88-vdW": -4.59, "RPBE": -2.17}}, "rise_from_the_clean_face_eV": {"rev-vdW-DF2": 0.38, "r²SCAN+rVV10": 0.36, "optB88-vdW": 0.36, "RPBE": 0.48, "range": "0.12 eV, 30% of their mean size (0.02 eV without RPBE)", "signs": "agree"}, "entrance": "PET-MAD pressed the molecule through the layer onto the slab and lifted it off in several ways, and DFT relaxed only the highest point of the lowest one or two, with the height of its centre held and springs that keep its bonds from stretching far, which can raise it. A point whose layer then moved by over 0.8 Å is passed over, so the easiest way in may be lower. It lay 2.0 Å from the slab, and at -0.92 eV against the free molecule in rev-vdW-DF2. So no clear barrier over the gas was seen, but the potential may hide one further in.", "in_rev-vdW-DF2": {"bonded": "Mo to 4 Mo; C to 1 Mo (×2); C to 2 Mo (×2); C to 3 Mo; H to 1 Mo (×2)", "bonded_on_the_clean_face": "Mo to 4 Mo; C to 1 Mo (×3); C to 3 Mo; C to 2 Mo (×2); H to 1 Mo (×2)", "bonds_to_the_slab_Å": {"Mo1–Mo(s)": [2.71, 2.74, 2.89, 3.21], "C9–Mo(s)": [2.16], "C10–Mo(s)": [2.38, 2.66], "C12–Mo(s)": [2.17], "C14–Mo(s)": [2.32, 2.43], "C16–Mo(s)": [2.42, 2.59, 2.62], "H34–Mo(s)": [1.91], "H35–Mo(s)": [1.92]}, "own_bonds_Å": {"C2–C6": 1.54, "C6–C9": 1.51, "C9–C10": 1.46, "Mo1–C12": 2.39, "C10–C12": 1.5, "Mo1–H13": 2.06, "C12–C14": 1.5, "C9–C16": 1.48, "C14–C16": 1.51, "C18–C22": 1.53, "Mo1–C25": 2.31, "C22–C25": 1.5, "Mo1–C26": 2.33, "C25–C26": 1.44, "Mo1–C28": 2.38, "C26–C28": 1.43, "Mo1–C30": 2.36, "C28–C30": 1.42, "Mo1–C32": 2.32, "C25–C32": 1.44, "C30–C32": 1.42, "Mo1–H34": 1.82, "Mo1–H35": 1.84}, "bader_charge_e": -1.35, "bader_charges_e": {"Mo1": 0.87, "C2": 0.03, "C6": 0.07, "C9": -0.16, "C10": -0.26, "C12": -0.33, "C14": -0.29, "C16": -0.32, "C18": 0.03, "C22": 0.07, "C25": -0.12, "C26": -0.14, "C28": -0.13, "C30": -0.11, "C32": -0.15}, "work_function_eV": {"the_layer_alone": 4.84, "with_it": 3.8}, "wavenumbers_cm-1": "49 50 53 64 79 80 101 111 120 131 170 181 211 223 224 229 256 299 317 321 335 352 355 419 422 494 509 560 573 577 597 622 626 691 743 763 766 789 797 804 805 822 839 851 879 885 892 914 923 939 968 991 1012 1015 1026 1035 1046 1052 1057 1082 1097 1124 1158 1190 1191 1210 1217 1219 1248 1270 1285 1298 1310 1319 1343 1351 1364 1378 1385 1392 1414 1424 1440 1441 1446 1450 1454 2645 2900 2901 2933 2935 2937 2944 2949 2968 2999 3002 3005 3008 3016 3117 3125 3142 3145", "to_the_nearest_spectators_Å": ["H29–H(l) 2.25", "H15–H(l) 2.37", "H29–H(l) 2.42"], "structure_Å": "Mo1 0.00 0.00 2.18; C2 2.93 -4.66 4.55; H3 3.07 -5.54 5.20; H4 2.00 -4.16 4.85; H5 3.76 -3.96 4.74; C6 2.88 -5.07 3.07; H7 2.06 -5.80 2.91; H8 3.82 -5.60 2.80; C9 2.69 -3.89 2.16; C10 1.42 -3.18 2.01; H11 0.50 -3.62 2.42; C12 1.67 -1.71 2.17; H13 1.29 -1.29 3.15; C14 3.14 -1.51 1.96; H15 3.61 -0.74 2.59; C16 3.75 -2.90 1.88; H17 4.74 -3.08 2.33; C18 2.70 2.05 4.21; H19 2.96 1.68 3.20; H20 2.27 3.06 4.08; H21 3.64 2.16 4.78; C22 1.74 1.10 4.92; H23 2.21 0.11 5.05; H24 1.56 1.48 5.94; C25 0.40 0.93 4.26; C26 -0.33 1.90 3.49; H27 0.03 2.87 3.18; C28 -1.63 1.38 3.23; H29 -2.44 1.91 2.72; C30 -1.72 0.09 3.80; H31 -2.58 -0.58 3.74; C32 -0.48 -0.19 4.44; H33 -0.24 -1.10 4.99; H34 -0.89 -1.55 1.85; H35 1.58 0.80 1.66; Mo(s) -1.14 -1.20 -0.01; Mo(s) -1.92 1.34 -0.01; Mo(s) 1.65 -1.12 0.08; Mo(s) 0.78 1.46 0.04; Mo(s) 2.53 -3.82 0.00; Mo(s) -0.18 -3.74 -0.04; Mo(s) 4.32 -1.18 -0.01; Mo(s) 5.24 -3.69 -0.08; H(l) -1.59 3.11 1.02; H(l) 4.79 0.55 0.99; H(l) -3.43 0.45 1.06"}, "doubts": ["Some of these results are doubtful; see the notes after them."], "notes_on_the_results": {"doubts": ["MoH2(EtCp)2* has a ring that lies on the surface, and holds its Mo by only one carbon, so it's well on the way to splitting.", "MoH2(EtCp)2* on the clean face has a ring that lies on the slab, and holds its Mo by only one carbon, so it's well on the way to splitting.", "On PET-MAD 36 of 112 starts of MoH2(EtCp)2* on the clean face broke up, so it may split as it lands. Its state is only the lowest that stayed whole."]}, "run_times": ["a search for a fragment's layers with the learned potential PET-MAD (142 atoms): 2,122 s on 16 vCPUs (AMD EPYC).", "anneals by molecular dynamics, and relaxations with a learned potential, and not DFT (116 atoms): 119 s on one shared H100.", "relaxations with a learned potential, and not DFT, 2 runs (116 to 151 atoms): 2 s each on one shared H100.", "rev-vdW-DF2 relaxation of a slab in our DFT code, 8 runs (116 to 151 atoms): 77 to 1,382 s each on 16 vCPUs (AMD EPYC, Intel Xeon).", "rev-vdW-DF2 single point on a slab in our DFT code, with a search for lower electronic states, 3 runs (116 atoms): 53 to 385 s each on 16 vCPUs (AMD EPYC).", "a search for a fragment's poses with the learned potential PET-MAD (135 atoms): 2,221 s on 16 vCPUs (Intel Xeon).", "a search for a fragment's poses among spectators with the learned potential PET-MAD (151 atoms): 2,245 s on 16 vCPUs (Intel Xeon).", "a run of our DFT code that needed more memory, 4 runs (116 to 151 atoms): 195 to 735 s each on 16 vCPUs (AMD EPYC, Intel Xeon).", "rev-vdW-DF2 single point on a slab in our DFT code, with a search for lower electronic states, 4 runs (116 to 151 atoms): 285 to 378 s each on 32 vCPUs (AMD EPYC).", "r²SCAN+rVV10 single point on a slab in our DFT code, with a search for lower electronic states, 4 runs (116 to 151 atoms): 352 to 1,091 s each on 16 vCPUs (AMD EPYC, Intel Xeon).", "optB88-vdW single point on a slab in our DFT code, with a search for lower electronic states, 4 runs (116 to 151 atoms): 93 to 471 s each on 16 vCPUs (AMD EPYC, Intel Xeon).", "RPBE single point on a slab in our DFT code, with a search for lower electronic states, 4 runs (116 to 151 atoms): 78 to 187 s each on 16 vCPUs (AMD EPYC, Intel Xeon).", "rev-vdW-DF2 force constants of an adsorbate by finite differences in our DFT code, 6 runs (151 atoms): 1,171 to 3,572 s each on 16 vCPUs (AMD EPYC, Intel Xeon).", "rev-vdW-DF2 relaxation with a molecule's height held in our DFT code, with the learned potential PET-MAD choosing the steps, 2 runs (151 atoms): 866 to 1,102 s each on 16 vCPUs (AMD EPYC)."]}